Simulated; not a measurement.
{"formula": "CrNb3(PO4)6", "space_group": "R3", "property": "electronic permittivity and Born charges", "method": {"name": "HSE06 perturbation theory, with the ions held, on the structure from r²SCAN+U (U = 1 eV on Cr), in its magnetic order", "program": "dft", "known_error": "In our tests of HSE06 on 15 magnetic insulators, beside four in which it gave no value or didn't finish, the electronic permittivity was typically 6% from the measured one, and no crystal's mean error was much over 10%, except in two compounds of Eu, whose values were 20 and 51% too high."}, "notes": ["The indices and the reflectance, at normal incidence, hold well below the gap and above the vibrations, and the polarisability is by Clausius and Mossotti's relation. A single permittivity is a mean over directions, and the single index and the reflectance follow from the mean electronic permittivity. The principal indices are listed lowest first, and the birefringence is their spread.", "Tensors have x along a and y in the plane of a and b, and a Born tensor is that of the atom at its site's listed position, with a row for each direction of the field. An element's sites are numbered in the structure's order.", "The structure's stability wasn't tested in HSE06.", "The remaining notes are on the crystal's structure and ground state.", "In our tests on oxides, the gap in r²SCAN with a U missed measured ones by 0.5 eV on average, and was about as often too wide as too narrow.", "r²SCAN+U can choose the wrong magnetic order, or give one to a crystal that really has none."], "caution": "The crystal's structure or ground state is in some doubt; see the notes after the results.", "structure": {"cell": {"a": 8.615, "c": 22.204}, "sites": [["Cr", "3a", 0, 0, 0.0013], ["Nb", "3a", 0, 0, 0.2176], ["Nb", "3a", 0, 0, 0.4991], ["Nb", "3a", 0, 0, 0.715], ["P", "9b", 0.0042, 0.2789, 0.1051], ["P", "9b", 0.0084, 0.7183, 0.6083], ["O", "9b", 0.0159, 0.824, 0.5513], ["O", "9b", 0.048, 0.2106, 0.7622], ["O", "9b", 0.013, 0.8199, 0.2661], ["O", "9b", 0.0558, 0.2088, 0.0518], ["O", "9b", 0.1535, 0.4739, 0.1165], ["O", "9b", 0.1609, 0.4731, 0.83], ["O", "9b", 0.1736, 0.709, 0.3286], ["O", "9b", 0.1812, 0.7209, 0.6161]], "relaxed_in": "r²SCAN+U (U = 1 eV on Cr)", "starting_structure": "a calculated one from the Materials Project"}, "values": {"electronic_permittivity": 3.16, "refractive_index": 1.78, "principal_refractive_indices": [1.755, 1.787, 1.787], "birefringence": 0.032, "reflectance_below_the_gap": 0.078, "electronic_polarisability_Å3_per_formula_unit": 47.5, "electronic_permittivity_tensor": [[3.19, 0, 0], [0, 3.19, 0], [0, 0, 3.08]], "born_charges_e": [{"site": "Cr", "mean": 3.86, "tensor": [[3.91, -0.14, 0], [0.14, 3.91, 0], [0, 0, 3.77]]}, {"site": "Nb1", "mean": 7.08, "tensor": [[7.24, -0.25, 0], [0.25, 7.24, 0], [0, 0, 6.75]]}, {"site": "Nb2", "mean": 6.97, "tensor": [[7.05, 0.1, 0], [-0.1, 7.05, 0], [0, 0, 6.82]]}, {"site": "Nb3", "mean": 7.09, "tensor": [[7.03, -0.48, 0], [0.48, 7.03, 0], [0, 0, 7.19]]}, {"site": "P1", "mean": 4.81, "tensor": [[4.94, 0.09, 0.84], [-0.37, 5.11, -0.17], [1.46, 0.65, 4.37]]}, {"site": "P2", "mean": 4.75, "tensor": [[4.18, 0.04, 0.34], [-0.5, 5.45, 0.28], [0.8, 1.0, 4.62]]}, {"site": "O1", "mean": -2.24, "tensor": [[-1.47, 0.69, -0.81], [0.93, -2.59, 1.54], [-0.93, 1.24, -2.68]]}, {"site": "O2", "mean": -2.48, "tensor": [[-1.57, 1.21, 0.55], [1.11, -4.03, -1.35], [0.83, -1.86, -1.85]]}, {"site": "O3", "mean": -2.46, "tensor": [[-2.5, 1.94, -0.97], [1.55, -3.11, 1.14], [-0.95, 1.45, -1.78]]}, {"site": "O4", "mean": -1.83, "tensor": [[-1.48, 0.38, 0.43], [0.57, -1.89, -0.91], [0.42, -0.81, -2.11]]}, {"site": "O5", "mean": -2.45, "tensor": [[-1.57, -1.18, -0.65], [-1.11, -3.95, -1.35], [-0.82, -1.61, -1.82]]}, {"site": "O6", "mean": -2.27, "tensor": [[-1.63, -0.88, -0.99], [-0.82, -2.51, -1.74], [-0.61, -1.38, -2.68]]}, {"site": "O7", "mean": -2.27, "tensor": [[-2.93, 0.02, -1.65], [0.22, -1.06, 0.21], [-1.75, 0.06, -2.81]]}, {"site": "O8", "mean": -1.89, "tensor": [[-3.04, 0.18, -0.73], [0.41, -1.18, 0.1], [-1.12, -0.03, -1.45]]}]}, "ground_state": {"method": "r²SCAN+U", "program": "dft", "energy_above_hull_meV_per_atom": 0, "magnetic_order": "ferromagnetic", "kind_of_order_is_decided_in_this_method": false}, "notes_on_the_results": {"notes": ["The remaining notes are on the crystal's structure and ground state.", "The magnetic order is undecided, since the lowest states are too close to rank with confidence. The spins lie 8.6 Å or more apart and hardly couple, so they would be paramagnetic at all but the lowest temperatures."]}, "run_times": {"this_property": ["HSE06 single point (34 atoms, 2×2×2 k-mesh, spin-polarised): 52 s on 16 vCPUs (Intel Xeon).", "HSE06 DFPT permittivity and Born charges with their ground state (34 atoms, 2×2×2 k-mesh, further k-points of its own for the field's response, spin-polarised): 6.9 min on 32 vCPUs (Intel Xeon).", "Together these used 3.9 vCPU-hours."]}}